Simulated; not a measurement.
{"formula": "Y4N2S3", "space_group": "C2/m", "property": "quasiparticle band gap", "method": {"name": "G₀W₀ from r²SCAN, without phonons or spin–orbit coupling, but for the values that name the coupling", "program": "dft", "known_error": "In our tests on 44 semiconductors without heavy atoms, none an oxide, G₀W₀ from r²SCAN missed the measured band gap by 0.15 eV on average, and was more often too wide."}, "notes": ["For the gap with spin–orbit coupling, each band edge is moved as the coupling moves it in r²SCAN.", "Excitons absorb light below this gap: by some tens of meV in a covalent semiconductor, by up to several tenths of an eV in an oxide, and by 1 to 4 eV where molecular ions or separate groups, such as NO₂⁻ or VO₄³⁻, hold them.", "The DFT code gives the quasiparticle levels, and our own scripts extrapolate them in plane waves and k-points and interpolate them onto a denser mesh of k-points.", "Coordinates of k are in the reciprocal axes of the conventional cell."], "caution": "Some of these results are doubtful; see the notes after them.", "structure": {"cell": {"a": 12.925, "b": 3.832, "c": 9.854, "beta": 128.43}, "sites": [["Y", "4i", 0.2401, 0, 0.3518], ["Y", "4i", 0.437, 0, 0.1461], ["N", "4i", 0.3566, 0, 0.6388], ["S", "2a", 0, 0, 0], ["S", "4i", 0.1734, 0, 0.7833]], "relaxed_in": "r²SCAN", "starting_structure": "a calculated one from the Materials Project"}, "values": {"band_gap_eV": 2.69, "gap_type": "indirect, but nearly direct", "valence_top_at": "zone-boundary point k = (1, 0, −0.5)", "conduction_bottom_at": "zone-boundary point k = (1, 0, 0)", "least_direct_gap_eV": 2.75, "least_direct_gap_at": "zone-boundary point k = (1, 0, −0.5)", "numerical_error_eV": 0.07, "quasiparticle_weight_at_valence_top": 0.76, "quasiparticle_weight_at_conduction_bottom": 0.8, "gap_between_the_same_states_in_r²SCAN_eV": 1.74, "gap_between_the_same_states_with_bare_exchange_eV": 8.8, "band_gap_with_spin_orbit_eV": 2.69, "least_direct_gap_with_spin_orbit_eV": 2.75}, "ground_state": {"method": "r²SCAN", "program": "dft", "energy_above_hull_meV_per_atom": 0, "band_gap_eV": 1.74, "magnetic_order": "none"}, "notes_on_the_results": {"notes": ["Those differ slightly, which adds to the error of any difference between the runs, and can by itself fail a check.", "On 40 k-points, with the screening and the empty bands cut off at 100 eV, G₀W₀'s gap is an unconverged 2.34 eV. Extrapolating the mesh, from 24 and 40 points, changes that by 0.00 eV. Extrapolating the basis, by runs with harder PAW files and cutoffs of up to 260 eV on a coarser mesh, and by a remainder that is fitted to higher cutoffs in small cells, changes it by +0.35 eV. The numerical error is about ±0.07 eV, mostly from the basis.", "Spin–orbit coupling changes r²SCAN's gap by under 0.02 eV.", "The remaining notes are on the crystal's structure and ground state.", "Learned potentials relaxed some other structures of this formula and put them higher, and DFT didn't calculate them, so one may still be lower."]}, "run_times": {"this_property": ["G₀W₀@r²SCAN quasiparticle energies with their ground state, 2 runs (9 atoms, 470 bands, 100 eV screening cutoff): 8 s (3 k-points) and 40 s (24 k-points) on 4 vCPUs (Intel Xeon).", "G₀W₀@r²SCAN quasiparticle energies with their ground state (9 atoms, 40 k-points, 470 bands, 100 eV screening cutoff): 17 s on 16 vCPUs (Intel Xeon).", "G₀W₀@r²SCAN quasiparticle energies with their ground state, 3 runs (9 atoms, 3 k-points): from 57 s (503 bands, 105 eV screening cutoff) to 9.6 min (1,856 bands, 260 eV screening cutoff) on 4 vCPUs (Intel Xeon), summing to 13 min.", "r²SCAN single point with band energies (9 atoms, 48 k-points, bands at 20 k-points): 11 s on 4 vCPUs (Intel Xeon).", "r²SCAN+SOC single point with band energies (9 atoms, 48 k-points, with a search for the band edges over many further k-points): 8 s on 16 vCPUs (Intel Xeon).", "Together these used 62 vCPU-minutes."]}}